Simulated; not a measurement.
{"formula": "La4OsBr4", "space_group": "C2/c", "property": "electric field gradients and quadrupole couplings", "method": {"name": "r²SCAN+rVV10", "program": "dft", "known_error": "These runs use's own PAW data, which differ from the ground state's."}, "notes": ["The gradients are for atoms at rest. Vzz is the tensor's principal value of largest size. A coupling is the size of eQVzz/h, for the isotope's tabulated quadrupole moment Q (Stone, IAEA, INDC(NDS)-0833, 2021). A site's number counts its element's sites in the structure's order.", "Spin–orbit coupling is left out, which can move the gradients at and beside Os. In our tests it moved some heavy elements' by next to nothing, and Bi's in Bi₂Se₃ by over half.", "We haven't compared a gradient at Os with measurement, so the known error doesn't cover it."], "caution": "Some of these results are doubtful; see the notes after them.", "structure": {"cell": {"a": 13.301, "b": 13.281, "c": 6.68, "beta": 91.32}, "sites": [["La", "8f", 0.0801, 0.1742, 0.4984], ["La", "8f", 0.1738, 0.0798, 0.0068], ["Os", "4e", 0, -0.0005, 0.25], ["Br", "8f", 0.1102, 0.3016, 0.0402], ["Br", "8f", 0.1983, 0.3909, 0.5441]], "relaxed_in": "r²SCAN+rVV10", "starting_structure": "a guess, made by putting other elements into another crystal's structure, and relaxing or resizing it with learned potentials"}, "values": {"sites": {"La1": {"Vzz_1e21_V_per_m2": -6.93, "asymmetry": 0.79, "isotope": "139La", "quadrupole_coupling_size_MHz": 34.5, "highest_NQR_line_MHz": 6.9}, "La2": {"Vzz_1e21_V_per_m2": -6.92, "asymmetry": 0.84, "isotope": "139La", "quadrupole_coupling_size_MHz": 34.5, "highest_NQR_line_MHz": 6.83}, "Os": {"Vzz_1e21_V_per_m2": 11.2, "asymmetry": 0.19, "Vzz_axis": "towards a neighbouring Os", "isotope": "189Os", "quadrupole_coupling_size_MHz": 232, "highest_NQR_line_MHz": 117}, "Br1": {"Vzz_1e21_V_per_m2": 5.16, "asymmetry": 0.29, "isotope": "79Br", "quadrupole_coupling_size_MHz": 38.5, "highest_NQR_line_MHz": 19.5}, "Br2": {"Vzz_1e21_V_per_m2": 4.93, "asymmetry": 0.31, "isotope": "79Br", "quadrupole_coupling_size_MHz": 36.8, "highest_NQR_line_MHz": 18.7}}}, "ground_state": {"method": "r²SCAN+rVV10", "program": "dft", "energy_above_hull_meV_per_atom": 44, "magnetic_order": "none"}, "notes_on_the_results": {"notes": ["By Löwdin's projections in the DFT code, Os's d orbitals hold 6.87 electrons, and dxy + dx²−y² − (dxz + dyz)/2 − dz² is −0.03, with z along the axis of Vzz. These counts move charge from anions to cations, so they compare only between sites with like neighbours, and to about 0.03 electron. A positive imbalance makes Vzz more positive, but uneven p orbitals, which aren't counted, often outweigh it.", "Where the asymmetry is near 1, Vzz's sign and axis say little.", "The remaining notes are on the crystal's structure and ground state.", "In r²SCAN+rVV10, a gap as narrow as this crystal's is often half the real one, or less."]}, "run_times": {"this_property": ["r²SCAN+rVV10 single point with electric field gradients (18 atoms, 64 k-points): 1.7 min on 4 vCPUs (Intel Xeon).", "r²SCAN+rVV10 single point (18 atoms, 64 k-points): 30 s on 16 vCPUs (Intel Xeon).", "Together these used 15 vCPU-minutes."]}}